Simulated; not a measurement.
{"formula": "Ba2FeRuO6", "space_group": "Fm-3m", "property": "electronic permittivity and Born charges", "method": {"name": "HSE06 perturbation theory, with the ions held, on the structure from r²SCAN+U (U = 2.5 eV on Fe), in its magnetic order and averaged over that order's domains", "program": "dft", "known_error": "In our tests of HSE06 on 15 magnetic insulators, beside four in which it gave no value or didn't finish, the electronic permittivity was typically 6% from the measured one, and no crystal's mean error was much over 10%, except in two compounds of Eu, whose values were 20 and 51% too high, but no tested crystal had a moment on a 4d or 5d metal."}, "notes": ["The indices and the reflectance, at normal incidence, hold well below the gap and above the vibrations, and the polarisability is by Clausius and Mossotti's relation.", "Tensors have x along a and y in the plane of a and b, and a Born tensor is that of the atom at its site's listed position, with a row for each direction of the field.", "The structure's stability wasn't tested in HSE06.", "The remaining notes are on the crystal's structure and ground state.", "r²SCAN+U can choose the wrong magnetic order, or give one to a crystal that really has none."], "caution": "Some of these results are doubtful; see the notes after them.", "values": {"electronic_permittivity": 6.63, "refractive_index": 2.57, "principal_refractive_indices": [2.574, 2.574, 2.574], "birefringence": 0.0, "reflectance_below_the_gap": 0.194, "electronic_polarisability_Å3_per_formula_unit": 20.1, "electronic_permittivity_tensor": [[6.63, 0, 0], [0, 6.63, 0], [0, 0, 6.63]], "born_charges_e": [{"site": "Ba", "mean": 2.74}, {"site": "Fe", "mean": 6.17}, {"site": "Ru", "mean": 6.94}, {"site": "O", "mean": -3.1, "tensor": [[-5.48, 0, 0], [0, -1.91, 0], [0, 0, -1.91]]}]}, "structure": {"cell": {"a": 8.026}, "sites": [["Ba", "8c", 0.25, 0.25, 0.25], ["Fe", "4a", 0, 0, 0], ["Ru", "4b", 0.5, 0.5, 0.5], ["O", "24e", 0.2544, 0, 0]], "relaxed_in": "r²SCAN+U (U = 2.5 eV on Fe)", "starting_structure": "a calculated one from the Alexandria database"}, "ground_state": {"method": "r²SCAN+U", "program": "dft", "energy_above_hull_meV_per_atom": 0, "magnetic_order": "antiferromagnetic"}, "notes_on_the_results": {"notes": ["Where the gap without exact exchange is narrow or closed, as it is here, HSE06's electronic permittivity can be far off.", "The remaining notes are on the crystal's structure and ground state.", "In its magnetic order, a distortion shifts atoms by up to 0.05 Å, which is averaged out in the structure that is given.", "The crystal has moments on Ru, which has no U, and in our tests on such compounds the gap in r²SCAN+U was typically a third of HSE06's.", "The ground state leaves out spin–orbit coupling, which is strong on Ru, and can change or remove the moments, and with them the order and any gap."]}, "run_times": {"this_property": ["HSE06 single point (20 atoms, 32 k-points, spin-polarised): 38 s on 16 vCPUs (AMD EPYC).", "HSE06 DFPT permittivity and Born charges with their ground state (20 atoms, 32 k-points, further k-points of its own for the field's response, spin-polarised): 4.0 min on 32 vCPUs (AMD EPYC).", "Together these used 2.3 vCPU-hours."]}}